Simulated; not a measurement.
{"formula": "Ag5SbS4", "space_group": "Cmc2_1", "property": "phonon spectrum", "method": {"name": "harmonic phonons by finite displacements in r²SCAN", "program": "Our DFT code for the forces and phonopy 4.13 for the interpolation, with our own scripts for the force constants and sums", "known_error": "In our tests of r²SCAN, 11 of 136 crystals with a measured structure had an imaginary mode, and in 7 crystals whose lowest mode was at 20i to 73i cm⁻¹, VASP's lay within 9 cm⁻¹ of it."}, "notes": ["The LO–TO splitting is from Born charges and ε∞ found by perturbation theory in our DFT code with r²SCAN.", "The zone's boundary is listed only where a wave doubles the cell.", "A negative frequency is an imaginary one.", "Wavevectors q are in the reciprocal axes of the conventional cell. After ≡ comes the shortest equivalent one.", "The values leave out spin–orbit coupling.", "The remaining notes are on the crystal's structure and ground state.", "r²SCAN puts Cu's and Ag's filled d levels too high, so such a compound's gap is typically 0.6 to 1.1 eV too narrow, and can close."], "caution": "Some of these results are doubtful; see the notes after them.", "values": {"has_imaginary_modes": null, "highest_frequency_cm-1": 345, "optical_frequencies_at_gamma_cm-1": [12, 13, 22, 26, 28, 31, 38, 38, 38, 42, 46, 48, 53, 55, 57, 58, 59, 62, 64, 64, 68, 75, 78, 78, 80, 87, 91, 94, 102, 104, 107, 110, 117, 152, 188, 195, 200, 204, 208, 208, 210, 223, 229, 233, 240, 242, 244, 249, 256, 256, 261, 294, 295, 298, 300, 335, 345], "frequencies_at_zone_boundary_cm-1": {"q = (0, 0, 1/2)": [-3, -3, 24, 24, 24, 24, 30, 30, 30, 30, 42, 42, 45, 45, 50, 50, 57, 57, 59, 59, 63, 63, 65, 65, 78, 78, 79, 79, 88, 88, 99, 99, 102, 102, 112, 112, 171, 171, 201, 201, 202, 202, 219, 219, 226, 226, 240, 240, 246, 246, 255, 255, 256, 256, 296, 296, 297, 297, 342, 342], "q = (1, 0, 0) ≡ (0, 1, 0)": [9, 12, 19, 23, 25, 27, 27, 32, 36, 39, 41, 44, 46, 48, 50, 52, 52, 60, 63, 63, 64, 64, 64, 66, 72, 74, 80, 81, 86, 92, 100, 102, 105, 106, 112, 123, 175, 179, 194, 198, 211, 215, 217, 228, 230, 230, 233, 235, 242, 243, 245, 246, 252, 262, 296, 299, 308, 315, 330, 339], "q = (1/2, 1/2, 0)": [9, 18, 22, 23, 24, 29, 32, 33, 34, 38, 41, 42, 46, 49, 51, 56, 58, 59, 59, 61, 66, 66, 70, 71, 74, 77, 77, 87, 88, 93, 94, 95, 99, 110, 111, 116, 171, 194, 196, 202, 205, 210, 214, 217, 228, 233, 234, 236, 237, 245, 249, 253, 258, 262, 295, 297, 317, 319, 329, 335], "q = (1, 0, 1/2) ≡ (0, 1, 1/2)": [10, 10, 24, 24, 27, 27, 32, 32, 35, 35, 43, 43, 46, 46, 50, 50, 55, 55, 61, 61, 64, 64, 67, 67, 77, 77, 78, 78, 92, 92, 103, 103, 105, 105, 114, 114, 177, 177, 205, 205, 206, 206, 225, 225, 233, 233, 235, 235, 243, 243, 245, 245, 255, 255, 298, 298, 310, 310, 335, 335], "q = (1/2, 1/2, 1/2)": [19, 19, 20, 20, 29, 29, 31, 31, 36, 36, 43, 43, 45, 45, 55, 55, 58, 58, 62, 62, 65, 65, 69, 69, 77, 77, 84, 84, 90, 90, 94, 94, 107, 107, 110, 110, 184, 184, 202, 202, 209, 209, 220, 220, 226, 226, 231, 231, 248, 248, 249, 249, 258, 258, 296, 296, 316, 316, 332, 332]}, "dispersion_cm-1": {"(ζ, 0, 0)": {"ζ = 0": [0, 0, 0, 12, 13, 25, 26, 28, 31, 38, 38, 38, 42, 46, 48, 53, 56, 57, 58, 59, 63, 64, 65, 68, 75, 78, 79, 80, 87, 91, 102, 102, 104, 107, 110, 117, 152, 188, 199, 204, 207, 208, 210, 219, 223, 229, 233, 240, 242, 244, 249, 256, 256, 261, 294, 298, 300, 311, 335, 345], "ζ = 1/12*": [-3, 5, 12, 13, 15, 25, 25, 28, 31, 37, 38, 39, 42, 47, 48, 53, 56, 57, 58, 59, 62, 64, 65, 68, 73, 78, 80, 81, 86, 91, 101, 102, 103, 108, 110, 116, 153, 188, 199, 204, 208, 208, 211, 219, 221, 229, 233, 240, 242, 244, 249, 255, 257, 262, 294, 298, 300, 311, 335, 344], "ζ = 1/2*": [14, 15, 21, 22, 26, 30, 31, 33, 34, 39, 41, 43, 47, 50, 50, 54, 58, 59, 60, 64, 64, 66, 68, 71, 75, 75, 77, 88, 89, 91, 92, 96, 103, 105, 113, 117, 178, 181, 197, 205, 206, 210, 217, 221, 227, 227, 232, 236, 239, 246, 247, 253, 258, 262, 295, 297, 315, 321, 329, 334], "ζ = 1": [9, 12, 19, 23, 25, 27, 27, 32, 36, 39, 41, 44, 46, 48, 50, 52, 52, 60, 63, 63, 64, 64, 64, 66, 72, 74, 80, 81, 86, 92, 100, 102, 105, 106, 112, 123, 175, 179, 194, 198, 211, 215, 217, 228, 230, 230, 233, 235, 242, 243, 245, 246, 252, 262, 296, 299, 308, 315, 330, 339]}, "(0, ζ, 0)": {"ζ = 0": [0, 0, 0, 12, 13, 22, 26, 28, 31, 38, 38, 38, 42, 46, 48, 55, 56, 58, 58, 59, 62, 64, 65, 69, 75, 78, 79, 80, 87, 91, 94, 102, 104, 107, 110, 117, 152, 188, 195, 200, 204, 208, 210, 223, 223, 233, 233, 240, 243, 244, 251, 256, 256, 263, 295, 298, 300, 308, 335, 345], "ζ = 1/2*": [9, 14, 16, 18, 23, 26, 29, 33, 34, 34, 41, 42, 44, 46, 48, 53, 56, 59, 61, 62, 62, 65, 65, 65, 70, 77, 80, 82, 85, 93, 98, 101, 104, 108, 109, 121, 161, 192, 194, 198, 207, 207, 212, 223, 229, 231, 232, 237, 241, 247, 250, 253, 253, 262, 296, 299, 302, 312, 333, 342], "ζ = 1": [9, 12, 19, 23, 25, 27, 27, 32, 36, 39, 41, 44, 46, 48, 50, 52, 52, 60, 63, 63, 64, 64, 64, 66, 72, 74, 80, 81, 86, 92, 100, 102, 105, 106, 112, 123, 175, 179, 194, 198, 211, 215, 217, 228, 230, 230, 233, 235, 242, 243, 245, 246, 252, 262, 296, 299, 308, 315, 330, 339]}, "(0, 0, ζ)": {"ζ = 0": [0, 0, 0, 12, 13, 22, 26, 28, 32, 38, 38, 42, 43, 46, 48, 53, 55, 57, 59, 59, 62, 64, 65, 68, 77, 78, 78, 80, 87, 92, 94, 102, 104, 107, 110, 117, 152, 189, 195, 200, 204, 207, 208, 223, 223, 229, 233, 242, 243, 249, 250, 256, 256, 261, 294, 295, 299, 300, 340, 345], "ζ = 1/4*": [-7, 10, 14, 20, 22, 23, 26, 29, 30, 36, 38, 43, 45, 45, 47, 52, 56, 58, 59, 59, 63, 64, 65, 65, 77, 78, 80, 80, 85, 90, 96, 101, 104, 104, 110, 115, 158, 186, 193, 201, 203, 206, 214, 222, 226, 227, 234, 243, 244, 248, 251, 256, 256, 259, 294, 296, 298, 299, 341, 344], "ζ = 7/24*": [-7, 9, 16, 21, 24, 24, 26, 29, 30, 35, 39, 43, 45, 46, 46, 52, 56, 57, 59, 59, 63, 64, 64, 65, 77, 79, 80, 80, 85, 90, 96, 101, 103, 103, 110, 115, 160, 184, 194, 201, 203, 206, 215, 221, 226, 227, 235, 243, 245, 247, 252, 256, 256, 259, 295, 296, 298, 299, 341, 344], "ζ = 1/2": [-3, -3, 24, 24, 24, 24, 30, 30, 30, 30, 42, 42, 45, 45, 50, 50, 57, 57, 59, 59, 63, 63, 65, 65, 78, 78, 79, 79, 88, 88, 99, 99, 102, 102, 112, 112, 171, 171, 201, 201, 202, 202, 219, 219, 226, 226, 240, 240, 246, 246, 255, 255, 256, 256, 296, 296, 297, 297, 342, 342]}}, "density_of_states": {"bin_width_cm-1": 20, "percent_of_modes": [4, 13, 14, 14, 8, 7, 0, 0, 2, 3, 7, 8, 9, 1, 3, 3, 3, 1], "percent_imaginary": "<0.1"}, "mean_frequency_cm-1": null, "zero_point_energy_meV_per_atom": null, "vibrational_entropy_J_per_K_mol_atoms": null, "isochoric_heat_capacity_J_per_K_mol_atoms": null}, "structure": {"cell": {"a": 7.79, "b": 12.387, "c": 8.811}, "sites": [["Ag", "4a", 0, 0.1426, 0], ["Ag", "8b", 0.1927, 0.0592, 0.3485], ["Ag", "8b", 0.1845, 0.3776, 0.161], ["Sb", "4a", 0, 0.3267, 0.5645], ["S", "4a", 0, 0.0254, 0.6522], ["S", "4a", 0, 0.4843, 0.9713], ["S", "8b", 0.2318, 0.2659, 0.3974]], "relaxed_in": "r²SCAN", "starting_structure": "a measured one from the Crystallography Open Database"}, "ground_state": {"method": "r²SCAN", "program": "our DFT code", "energy_above_hull_meV_per_atom": 8, "magnetic_order": "none"}, "notes_on_the_results": {"notes": ["The force constants are from frozen waves at 6 distinct wavevectors, on a superlattice that is at least 14 Å across. One more wave was calculated, where the interpolation was imaginary.", "It isn't settled whether any mode is imaginary. The lowest calculated mode is 6i cm⁻¹ at q = (0, 0, 1/3). That mode's stiffness is within the calculation's noise of zero. It has 90% of its kinetic energy on Ag. Ag moves furthest.", "The optical frequencies at Γ are without the shift of the longitudinal modes, which takes none above the highest.", "The sums over the modes don't count as values, since they need every mode to be real, which is in doubt. With every imaginary mode taken as a real one of the same size, the sums over the zone give a mean frequency of 135 cm⁻¹, a zero-point energy of 25.1 meV per atom, and at 298 K an entropy of 44.8 and a heat capacity of 23.7 J/(K·mol of atoms). The lowest gap in the spectrum runs from 123 to 152 cm⁻¹.", "The dispersion's lines are in the reciprocal axes of the conventional cell, and run from Γ up to the wave that doubles the primitive cell. A point with * is interpolated, which is least sure for the lowest branches, and can make a real mode imaginary. At ζ = 0 the longitudinal modes have their shift for that direction. Here the interpolation may well make the lowest modes too soft."]}, "run_times": {"this_property": ["Our DFT code, r²SCAN single point, 2 runs (20 atoms): 30 s (72 k-points) and 62 s (64 k-points) on 4 vCPUs (AMD EPYC).", "Our DFT code, r²SCAN single point, 182 runs: from 13 s (20 atoms, 64 k-points) to 6.1 min (60 atoms, 24 k-points) on 16 vCPUs, summing to 3.3 h.", "Our DFT code, r²SCAN DFPT permittivity and Born charges with their ground state (20 atoms, 60 k-points, further k-points of its own for the field's response): 3.0 min on 16 vCPUs (AMD EPYC).", "phonopy, phonon spectrum and thermal properties from given force constants (20 atoms): 7 s on 4 vCPUs (Intel Xeon).", "phonopy, phonon density of states from given force constants (20 atoms): 3 s on 4 vCPUs (Intel Xeon).", "phonopy, phonon dispersion from given force constants (20 atoms): 2 s on 4 vCPUs (Intel Xeon).", "Together these used 54 vCPU-hours."]}}